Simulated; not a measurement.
{"formula": "Hg4ZnTe5", "space_group": "R3m", "property": "surface energy and work function", "of": {"face": "(1 1 -2 0)", "termination": "Hg4ZnTe5, with Hg4ZnTe5 at 2.27 Å beneath it as cut"}, "method": {"name": "r²SCAN+rVV10 on a slab", "program": "dft", "known_error": "In our r²SCAN tests, work functions were 0.2 eV too low on average and up to 0.7 (37 faces of 16 crystals), and five elements' mean surface energies within 21% of measurement; compounds' are untested."}, "notes": ["The surface stress is rough: in our test on one face of a metal, it went from 0.8 to 1.9 N/m with the mesh and the thickness.", "The cut breaks 5.4 Hg–Te (2.81 Å) and 1.4 Zn–Te (2.73 Å) bonds per nm², for the two new faces together.", "The slab is bare and stoichiometric. A learned potential (PET-OMat) chose its cut and starting positions, from which r²SCAN+rVV10 relaxed it. A reconstruction may have been missed, and no other thickness was tried.", "The values leave out spin–orbit coupling."], "caution": "Some of these results are doubtful; see the notes after them.", "values": {"surface_energy_J_per_m2": 0.27, "work_function_eV": null, "tensile_surface_stress_averaged_over_directions_N_per_m": 0.4, "outer_atoms_move_out_from_slab_middle_A": {"Hg": {"least": -0.63, "greatest": -0.49}, "Te": {"least": -0.13, "greatest": 0.33}, "Zn": -0.78}}, "structure": {"cell": {"a": 4.548, "c": 55.91}, "sites": [["Hg", "3a", 0, 0, 0], ["Hg", "3a", 0, 0, 0.1967], ["Hg", "3a", 0, 0, 0.4015], ["Hg", "3a", 0, 0, 0.5984], ["Zn", "3a", 0, 0, 0.7998], ["Te", "3a", 0, 0, 0.1462], ["Te", "3a", 0, 0, 0.3513], ["Te", "3a", 0, 0, 0.5482], ["Te", "3a", 0, 0, 0.7527], ["Te", "3a", 0, 0, 0.9497]], "relaxed_in": "r²SCAN+rVV10", "starting_structure": "a calculated one from the Materials Project", "slab": {"atoms": 50, "thickness_A": 11.4, "surface_cell": {"a": 7.88, "b": 18.82, "gamma": 82.0}}}, "ground_state": {"method": "r²SCAN+rVV10", "program": "dft", "energy_above_hull_meV_per_atom": 14, "magnetic_order": "none"}, "notes_on_the_results": {"notes": ["The crystal has next to no gap, but the slab has one of 0.84 eV, and its Fermi level is taken at the middle of that. So its levels are unreliable, and aren't given as values.", "The atoms of so soft a crystal can stay where the learned potential left them, with forces under the limit, so the outer atoms' moves are unsure.", "The remaining notes are on the crystal's structure and ground state.", "The ground state's bands, in r²SCAN+rVV10, touch or overlap only slightly, and that functional can close a real gap."]}, "run_times": {"this_property": ["The learned potential PET-OMat, first guess at the structure, which DFT may not use (10 atoms): 7 s on 4 vCPUs (AMD EPYC).", "The learned potential PET-OMat, screening and relaxations of candidate slabs, 3 runs (at most 112 atoms): from 1.9 min (1 face) to 3.8 min (14 faces) on 16 vCPUs, summing to 8.3 min.", "r²SCAN+rVV10 relaxation in a fixed cell (50 atoms, 10 k-points, cell with vacuum, 5 steps): 8 s on one H100 GPU.", "r²SCAN+rVV10 single point (50 atoms, 21 k-points, cell with vacuum): 3.0 min on 16 vCPUs (Intel Xeon).", "r²SCAN+rVV10 single point (10 atoms, 609 k-points): 2.8 min on 4 vCPUs (Intel Xeon 6975P-C).", "r²SCAN+rVV10 single point with band energies (50 atoms, 21 k-points, bands at 11 k-points, cell with vacuum): 9 s on one H100 GPU.", "r²SCAN+rVV10 relaxation in a fixed cell, 4 runs (cell with vacuum): from 2.6 min (30 atoms, 16 k-points, 7 steps) to 14 min (60 atoms, 8 k-points, 14 steps) on 16 vCPUs (Intel Xeon), summing to 26 min.", "r²SCAN+rVV10 single point, 8 runs: from 54 s (10 atoms, 612 k-points) to 9.9 min (60 atoms, 18 k-points, cell with vacuum) on 16 vCPUs, summing to 27 min.", "r²SCAN+rVV10 single point with band energies (60 atoms, 18 k-points, bands at 10 k-points, cell with vacuum): 7.8 min on 16 vCPUs (Intel Xeon).", "Together these used 19 vCPU-hours and 17 s of an H100.", "These runs were for 5 cuts of its faces together."]}}